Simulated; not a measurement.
{"formula": "NiNpSn2O8", "space_group": "Cmmm", "property": "magnetic ground state among collinear orders", "method": {"name": "r²SCAN+U (U = 2.4 eV on Ni)", "program": "dft", "known_error": "On oxides and halides with a U in our tests, it told rightly whether a magnet has a net moment or is an antiferromagnet in 158 of 184, missed measured ordered moments by 0.3 μB on average, and gave an order to 10 of 11 that really have none."}, "notes": ["The moments are spins alone, and a site's is that within a sphere whose radius is about 0.4 of its atom's shortest bond.", "A label such as O3 counts that element's sites, in the structure's order.", "The values with spin–orbit coupling rest on a further run, with no atom moved and the spins started along c. All the others leave it out. A small change in an actinide's spin doesn't show that the coupling matters little.", "A partly filled 5f shell has several states in r²SCAN, and a calculation can end in one that is up to 0.1 eV per atom above the lowest, with another gap and another ranking of the magnetic orders.", "The moments on neptunium are the spins alone, without the orbital moment, which opposes the spin and is usually as large or larger. The real moments on neptunium, and their order, may be quite different, or they may vanish.", "r²SCAN puts the filled 5f levels of neptunium too high and the empty ones too low, so the real gap may be much wider than r²SCAN's, as it was by 1.5 to 2 eV in our tests of three dioxides.", "With spin–orbit coupling a gap in r²SCAN+U is usually too narrow, so it needn't be nearer the real one than the gap without."], "caution": "Some of these results are doubtful; see the notes after them.", "structure": {"cell": {"a": 6.885, "b": 6.899, "c": 6.265}, "sites": [["Ni", "2a", 0, 0, 0], ["Np", "2d", 0, 0, 0.5], ["Sn", "4l", 0, 0.5, 0.2402], ["O", "4i", 0, 0.303, 0], ["O", "4j", 0, 0.313, 0.5], ["O", "8o", 0.1942, 0, 0.2586]], "relaxed_in": "r²SCAN+U (U = 2.4 eV on Ni)", "starting_structure": "a calculated one from the Alexandria database"}, "values": {"magnetic_order": "antiferromagnetic", "kind_of_order_is_decided_in_this_method": true, "net_moment_μB_per_formula_unit": 0.0, "site_moments_μB": {"Ni": [1.72, -1.72], "Np": [0.98, -0.98], "O3": [0.08, -0.08]}, "with_spin_orbit": {"sizes_of_spin_moments_μB": {"Ni": 1.71, "Np": 0.92}}, "without_it_on_the_same_k_points": {"sizes_of_spin_moments_μB": {"Ni": 1.72, "Np": 0.98}}, "list_of_orders": [{"order": "the ground state's order (spins opposed in all of the Ni–Np pairs at 3.13 Å and half of the Ni–Ni pairs at 4.87 Å)", "energy_meV_per_magnetic_atom": -3.3}, {"order": "spins opposed in half of the Ni–Np pairs at 3.13 Å and half of the Ni–Ni pairs at 4.87 Å", "energy_meV_per_magnetic_atom": -2.6}, {"order": "spins opposed in none of the Ni–Np pairs at 3.13 Å and half of the Ni–Ni pairs at 4.87 Å", "energy_meV_per_magnetic_atom": -2.3}, {"order": "Ni opposed to Np (spins opposed in all of the Ni–Np pairs at 3.13 Å and none of the Ni–Ni pairs at 4.87 Å)", "energy_meV_per_magnetic_atom": -0.1}, {"order": "parallel spins", "energy_meV_per_magnetic_atom": 0}]}, "ground_state": {"method": "r²SCAN+U", "program": "dft", "energy_above_hull_meV_per_atom": 47}, "notes_on_the_results": {"notes": ["By their coarse meshes of k-points, the list's energies can be several meV off.", "Spins are opposed in all of the Ni–Np pairs at 3.13 Å. The spins form alternating (112) layers, 2.6 Å apart.", "This is the lowest state found from ten collinear starts. The list's distances and energies, per Ni or Np atom, are from rougher runs with fewer k-points, on the structure relaxed from parallel spins. With the full k-points, and relaxed only where that promised a gain, this state lies 3.3 meV per Ni or Np atom below parallel spins. Relaxing this order promised next to no gain, so its structure is the one to which the parallel start relaxed. The list leaves out further states, from −1.1 up."]}}